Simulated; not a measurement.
{"formula": "Na3Ba2UO6", "space_group": "C2/m", "property": "effective masses", "method": {"name": "r²SCAN+U without spin–orbit coupling or phonons, as the bare bands' conductivity masses, averaged over each edge's carriers at 300 K", "program": "The DFT code and BoltzTraP2 26.3.1"}, "notes": ["A carrier's mass is the harmonic mean over directions.", "The distance to the next band is the least at one k-point, among the states within 0.1 eV of the edge.", "A density-of-states mass is that of one band with both spins which would hold as many carriers.", "The moments are held in their order, which a real crystal may have lost at 300 K. Another order, even of nearly the same energy, can halve or double a heavy mass.", "Values are capped at 50 mₑ. A heavier mass is only rough, and the interpolation's noise can make it far too light.", "These masses can depend strongly on the U, and with the same U two codes differed by a quarter in one of our tests. Real carriers in such a crystal may hop as small polarons, which are left out.", "In reality an actinide's 5f bands are much changed by spin–orbit coupling and by correlation, which are left out, so the figures for any edge that is made of them are only a rough guide.", "Coordinates of k are in the reciprocal axes of the conventional cell.", "The remaining notes are on the crystal's structure and ground state.", "The ground state's moments on uranium are the spins alone, without the orbital moments that spin–orbit coupling brings. The real moments on uranium, and their order, may be quite different, or they may vanish.", "In our tests on UO₂, CeO₂ and CeF₃, the gap in r²SCAN+U was about 1 to 3 eV too narrow (against the measured gaps in Chen and Kaltsoyannis, J. Phys. Chem. C 126, 11426, 2022; Lukens et al., Chemical Science, 2023; and Itoh et al., Journal of Luminescence, 2009).", "With spin–orbit coupling a gap in r²SCAN+U is usually too narrow, so it needn't be nearer the real one than the gap without.", "r²SCAN+U can choose the wrong magnetic order, or give one to a crystal that really has none."], "caution": "Some of these results are doubtful; see the notes after them.", "values": {"electron_mass_mₑ": 2.3, "electron_masses_by_direction_mₑ": {"at 19° from the normal to the ab plane": 1.4, "at 19° from a": 3.4, "along b": 3.6}, "electron_density_of_states_mass_mₑ": 2.5, "effective_density_of_conduction_states_at_300_K_per_cm3": 9.8e+19, "conduction_bottom_at": "near k = (0, 0.6, 0)", "distance_to_the_next_conduction_band_of_its_spin_eV": 0.33, "distance_to_the_conduction_bottom_of_the_other_spin_eV": 0.17, "hole_mass_mₑ": "over 50", "hole_masses_by_direction_mₑ": {"at 4° from a": "over 50", "along b": "over 50", "at 4° from the normal to the ab plane": "over 50"}, "hole_density_of_states_mass_mₑ": 19, "effective_density_of_valence_states_at_300_K_per_cm3": 2e+21, "valence_top_at": "Γ", "distance_to_the_next_valence_band_of_its_spin_eV": 1.35, "distance_to_the_valence_top_of_the_other_spin_eV": 1.33}, "structure": {"cell": {"a": 6.38, "b": 11.572, "c": 5.912, "beta": 109.72}, "sites": [["Na", "2a", 0, 0, 0], ["Na", "4g", 0, 0.3685, 0], ["Ba", "4h", 0, 0.1703, 0.5], ["U", "2d", 0, 0.5, 0.5], ["O", "4i", 0.2775, 0, 0.7111], ["O", "8j", 0.2046, 0.3656, 0.7251]], "relaxed_in": "r²SCAN+U (U = 1 eV on uranium)", "starting_structure": "a calculated one from the Alexandria database"}, "ground_state": {"method": "r²SCAN+U", "program": "dft", "energy_above_hull_meV_per_atom": 42, "magnetic_order": "ferromagnetic", "kind_of_order_is_decided_in_this_method": false}, "notes_on_the_results": {"notes": ["The valence band comes within 0.02 eV of its top at a point near k = (0, 0.6, 0) too.", "Holes, whose edge lies at Γ: 72 mₑ at 4° from a, 260 along b and 360 at 4° from the normal to the ab plane, with a harmonic mean of 150. Their band comes within 0.02 eV of that edge at a point near k = (0, 0.6, 0), where the gap counts as direct. Their density-of-states mass, that of one band with both spins which would hold as many carriers as all their valleys do, is 18.8 mₑ. At the edge's own wavevector, the next band of its spin lies 1.47 eV lower. Among the states within 0.1 eV of the edge, that vertical distance falls to about 1.35 eV. The other spin's edge lies about 1.33 eV lower.", "HSE06 puts the conduction bottom at Γ, so the electrons' masses may differ from these.", "The remaining notes are on the crystal's structure and ground state.", "The magnetic order is undecided, since the lowest states are too close to rank with confidence.", "The gap depends on the order: in r²SCAN+U and on the same k-points, another state, with opposed spins and no net moment, has a gap that is 0.10 eV wider."], "on_the_method": {"known_error": "We have no test on magnets or on bands as narrow as its holes', whose masses depend strongly on the functional and the U, and whose real carriers often hop as small polarons."}}, "run_times": {"this_property": ["r²SCAN+U single point with band energies, 6 runs (12 atoms, 192 k-points, spin-polarised): from 14 s (bands at 84 k-points) to 62 s (bands at 320 k-points) on 16 vCPUs, summing to 3.5 min.", "BoltzTraP2, band interpolation and Boltzmann transport (12 atoms, 6 bands, 594 irreducible k-points): 7 s on 4 vCPUs (AMD EPYC).", "Together these used 56 vCPU-minutes."]}}